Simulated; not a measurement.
{"film": "silicon-rich hydrogenated amorphous silicon nitride (SiN:H) with 13% H", "guest": "Cu", "method": "Plane-wave PAW DFT in our DFT code, at Γ, in fixed periodic cells with one added atom of the guest. Many starts were proposed by a learned potential, and r²SCAN found every structure here, with a cutoff of 330 eV, coarse grids and a held total spin. Energies are single points at those structures, with a free spin and the program's search for lower electronic states, in r²SCAN, r²SCAN+rVV10 and PBEsol at 570 eV, and in HSE06 and DD-PBE0 at 510 eV. (The cutoffs are smooth, and the program's warnings quote their upper ends, 10% higher.) Another method may prefer another site, spin or path than r²SCAN's. DD-PBE0 is PBE0 with 1/ε∞ of exact exchange, here 0.25. A full shell with a wide gap was tested for a magnetic state only in r²SCAN. There is no spin–orbit coupling, and no thermal or zero-point term. A cell's highest filled and lowest empty Kohn–Sham levels are given where they lie at the guest, shifted for its images, which can put them outside the gap.", "cells": "The film is modelled by 5 periodic cells, with no surface, which were chosen from 12 for a low energy and a wide gap. Each was built from chosen groups, with no dangling bond, by Wooten, Winer and Weaire's bond switching on our own rough springs, at a chosen 2.6 g/cm³, so its chemistry is assumed, and a deposited film has more defects. The learned potential PET-MAD-S 1.6 then relaxed each, with or without a brief anneal, and kept whichever of 50 or more local disturbances lowered it, and r²SCAN+rVV10 relaxed it to zero stress. This record uses 2 of them.", "check_against_measurements": "We found no measured energy of solution or charge level to check these against. Ten ions' bonds in silica, two silicate glasses and As₂Se₃ were a mean of 3.7% from those in X-ray absorption, and mostly too long, which missed our mark of 3%. The measured ions have compensating charges nearby, which these lack, and six are in a glass of another composition.", "known_errors": "Cells scatter by a median 0.14 eV, and in 10 trials another seed's first search moved the stablest energy by a mean of 0.15 eV (each about 6% of a typical one), and at worst by 0.65 eV. In cells four times as large, 9 energies at charge +1 moved by a mean of 0.02 eV (about 1%), 16 at +2 by 0.10 eV (2%), and 10 at higher charges by 0.25 eV (5%), and at worst by 0.53 eV. About a tenth of charged sites have a potential that is centred away from the guest, and can be further off. VASP's r²SCAN, at the same structures, differed from 21 energies of solution by a mean of 0.04 eV (1.5%). A search twice as hard found a site over 0.1 eV lower for 16 of 81 charges, and ended that much higher for 3. Real films have rarer and deeper sites, and other defects, than a few small cells do, and their density may differ.", "film_alone": {"atoms_in_a_cell": {"Si": 52, "N": 56, "H": 16}, "density_g_per_cm3": 2.63, "r²SCAN_permittivity_at_Γ_as_a_median_of_three_cells": {"static": 7.06, "optical": 4.07}, "gap_at_Γ_eV": {"r²SCAN": 2.62, "r²SCAN+rVV10": 2.59, "PBEsol": 2.21, "HSE06": 3.29, "DD-PBE0": 4.03}, "flaws_summed_over_these_cells": {"Si with 3 bonds": 2}}, "definitions": "An energy of solution is that of moving one atom from its own crystal (fcc Cu, relaxed in each semilocal method on a dense mesh), or from the vacuum, to the lowest site found in a cell. Any electrons go to or from the middle of that method's gap. A real contact sets another Fermi level, and each eV higher adds the charge × 1 eV, so a negative energy needn't mean that the metal dissolves. A charge is the whole cell's, and needn't be the guest's oxidation state. Its images are corrected by Kumagai and Oba's scheme. Charges from −1 to +2 were tried. A learned potential relaxed over 100 starts in a cell, in its voids and its bonds, and at each charge r²SCAN relaxed the lowest few and some others. In cell 2 r²SCAN also started from low sites found there for Co. The guest replaces no atom, so a slow reaction with the film could end lower. A charge has values only if r²SCAN leaves no loose electron, hole or spin in the film in at least half of the cells, though the film's own bonds may take up or give a pair of electrons. A level under 0 or over the gap lies in a band. Two of the film's atoms count as bonded up to 0.33 Å over their covalent radii's sum, unless both are Si, Ge, B or P and they share two or more N, O or C neighbours. A bond is listed as broken or made only if their distance also changes by over 0.5 Å, and a metal's contacts with metals, Si or Ge aren't listed.", "stablest_charge_at_mid-gap": {"r²SCAN": "+1", "r²SCAN+rVV10": "+1", "PBEsol": "+1", "HSE06": "+1", "DD-PBE0": "+1"}, "its_mean_energy_of_solution_eV": {"from_its_crystal": {"r²SCAN": 1.68, "r²SCAN+rVV10": 1.61, "PBEsol": 1.48}, "from_the_free_atom": {"r²SCAN": -2.22, "r²SCAN+rVV10": -2.53, "PBEsol": -2.59, "HSE06": -1.75, "DD-PBE0": -1.76}}, "references'_moments_μB": {"the_free_atom": 1.0}, "mean_charge_levels_over_the_valence_edge_eV": {"r²SCAN": {"+1/−1": 1.35}, "r²SCAN+rVV10": {"+1/−1": 1.34}, "PBEsol": {"+1/−1": 1.3}, "HSE06": {"+1/−1": 1.94}, "DD-PBE0": {"+1/−1": 2.31}}, "methods_agree_on": {"the_stablest_charge": true, "the_sign_from_its_crystal": true, "the_sign_from_the_free_atom": true}, "by_charge": {"−1": {"mean_from_its_crystal_eV": {"r²SCAN": 1.77, "r²SCAN+rVV10": 1.7, "PBEsol": 1.87}, "mean_from_the_free_atom_eV": {"r²SCAN": -2.13, "r²SCAN+rVV10": -2.43, "PBEsol": -2.21, "HSE06": -1.15, "DD-PBE0": -1.17}, "r²SCAN_lowest_sites": {"cell 1": {"from_its_crystal_eV": 1.83, "charge_correction_in_that_eV": 0.2, "film's_bonds_changed": {"broken": {"Si–H": 1, "Si–N": 1}, "made": {"Si–H": 1}}, "neighbours_Å": "H 1.62, Si 2.24", "cell's_moment_μB": 0, "atoms_within_3.6_Å_of_the_guest_xyz": "H -0.71 -1.31 0.64; Si 0.88 2.01 0.48; Si -2.26 -1.17 0.34; H 1.36 -1.22 -2.25; N -2.10 2.21 -0.41; N 0.31 2.16 2.20; H 2.22 0.33 -2.21; N -2.90 -0.02 1.39; Si -2.57 -0.62 -1.90; N 0.30 3.34 -0.58; N 0.22 -3.25 -1.11; N -1.29 -1.64 -2.75; Si -2.86 1.66 1.02; N 2.58 2.36 0.47"}, "cell 2": {"from_its_crystal_eV": 1.71, "charge_correction_in_that_eV": 0.25, "film's_bonds_changed": {"broken": {"Si–N": 1}}, "neighbours_Å": "N 1.97, Si 2.22, Si 2.27", "cell's_moment_μB": 0, "highest_filled_level": {"over_the_film's_valence_edge_eV": 1.59, "share_on_the_guest": 0.22}, "atoms_within_3.6_Å_of_the_guest_xyz": "N 1.86 0.44 -0.47; Si -0.64 -0.06 -2.12; Si -1.69 -1.27 0.83; Si 2.66 -1.02 -0.58; N -0.73 2.93 -0.45; N -0.77 -2.10 2.12; Si 2.19 1.83 -1.30; N 2.44 -1.79 0.92; H -2.85 1.38 -0.23; N -0.77 -1.72 -2.60; Si 0.06 -0.96 3.11; N -2.14 0.80 -2.40; Si 2.34 -0.85 2.33; N -0.90 0.49 3.36; N -3.07 -0.42 1.69; Si 0.58 -2.74 -2.18; N 2.14 -2.28 -1.69; N 1.11 2.22 -2.58; Si -2.38 2.67 0.23; H 2.12 -2.74 0.96"}}}, "0": {"mean_from_its_crystal_eV": {"r²SCAN": 1.8, "r²SCAN+rVV10": 1.74, "PBEsol": 1.83}, "mean_from_the_free_atom_eV": {"r²SCAN": -2.1, "r²SCAN+rVV10": -2.4, "PBEsol": -2.24, "HSE06": -1.26, "DD-PBE0": -1.27}, "r²SCAN_lowest_sites": {"cell 1": {"from_its_crystal_eV": 2.1, "film's_bonds_changed": {"broken": {"Si–Si": 1}}, "neighbours_Å": "Si 2.24, N 2.25, Si 2.32", "cell's_moment_μB": 1.0, "guest's_Hirshfeld_moment_μB": 0.32, "highest_filled_level": {"over_the_film's_valence_edge_eV": 1.25, "share_on_the_guest": 0.33}, "lowest_empty_level": {"over_the_film's_valence_edge_eV": 2.12, "share_on_the_guest": 0.29}, "atoms_within_3.6_Å_of_the_guest_xyz": "Si 0.41 1.00 1.96; N -0.69 1.95 -0.89; Si 0.51 -1.95 1.15; N -2.87 0.62 0.24; Si 0.67 2.88 -0.22; N -1.11 0.47 2.80; H 0.06 -3.08 0.30; N 0.40 2.73 1.49; Si -2.28 2.22 -0.12; Si -2.57 -0.05 1.89; N 2.11 2.23 -1.11; N -2.50 -1.73 1.49; N 2.23 -2.18 1.36; N 1.88 0.88 2.88; Si -0.78 2.34 -2.62"}, "cell 2": {"from_its_crystal_eV": 1.5, "film's_bonds_changed": {"broken": {"Si–N": 1}}, "neighbours_Å": "N 1.92, Si 2.17, Si 2.31", "cell's_moment_μB": 1.0, "guest's_Hirshfeld_moment_μB": 0.22, "highest_filled_level": {"over_the_film's_valence_edge_eV": 0.56, "share_on_the_guest": 0.2}, "lowest_empty_level": {"over_the_film's_valence_edge_eV": 1.56, "share_on_the_guest": 0.27}, "atoms_within_3.6_Å_of_the_guest_xyz": "N 1.76 0.44 -0.61; Si -0.76 -0.02 -2.04; Si -1.78 -1.24 0.77; Si 2.64 -1.00 -0.67; N -0.80 -2.03 2.03; N 2.34 -1.73 0.83; N -0.79 2.99 -0.53; Si 2.12 1.85 -1.41; Si 0.03 -0.91 3.05; N -0.72 -1.60 -2.67; H -2.91 1.44 -0.29; Si 2.31 -0.80 2.25; N -2.15 0.87 -2.44; N -0.93 0.54 3.27; N -3.11 -0.36 1.61; H 2.09 -2.70 0.89; Si 0.58 -2.70 -2.26; N 2.14 -2.25 -1.78; N 0.98 2.17 -2.67"}}}, "+1": {"mean_from_its_crystal_eV": {"r²SCAN": 1.68, "r²SCAN+rVV10": 1.61, "PBEsol": 1.48}, "mean_from_the_free_atom_eV": {"r²SCAN": -2.22, "r²SCAN+rVV10": -2.53, "PBEsol": -2.59, "HSE06": -1.75, "DD-PBE0": -1.76}, "r²SCAN_lowest_sites": {"cell 1": {"from_its_crystal_eV": 1.74, "charge_correction_in_that_eV": 0.22, "film's_bonds_changed": "none", "neighbours_Å": "N 1.95, N 2.00, N 2.47", "cell's_moment_μB": 0, "atoms_within_3.6_Å_of_the_guest_xyz": "N 1.47 -1.28 -0.17; N -1.17 1.62 -0.13; H 1.73 0.88 1.45; H 2.31 -0.73 0.04; N -1.85 -0.65 -1.50; N -1.35 -1.80 1.42; Si -2.17 -1.83 -0.17; Si -2.53 0.93 -1.14; Si -0.21 2.72 -1.20; Si 1.54 -1.73 -1.93; Si -1.36 2.16 1.60; N 1.39 2.64 -0.52; Si 1.60 2.33 1.17; N 0.78 -0.67 -3.03; Si 1.46 -2.85 0.75; Si -2.02 -0.61 2.55; Si -0.96 -0.96 -3.08; N -1.51 1.03 2.95; N 0.17 2.95 1.86"}, "cell 2": {"from_its_crystal_eV": 1.62, "charge_correction_in_that_eV": 0.22, "film's_bonds_changed": "none", "neighbours_Å": "N 1.98, N 1.99, N 2.00", "cell's_moment_μB": 0, "atoms_within_3.6_Å_of_the_guest_xyz": "N -0.51 -1.01 -1.63; N -1.37 0.79 1.20; N 1.75 0.98 0.10; H 2.43 0.22 0.20; Si -2.07 -0.80 1.69; Si -2.42 1.54 -0.12; Si 1.96 1.69 -1.48; Si 0.07 -0.03 -2.99; N 1.63 0.38 -2.52; Si -0.54 1.88 2.31; Si 1.74 1.98 1.53; Si 0.17 -2.61 -1.63; Si -2.26 -1.10 -1.83; N -3.05 0.06 -0.87; N -0.20 -3.29 -0.10; Si -1.83 -2.80 0.37; Si -1.12 2.53 -2.10; N 0.72 2.94 -1.71; N -1.13 1.17 -3.18"}}}}, "charges_with_no_value": {"+2": "In r²SCAN a hole lies in the film, or in a new bond between its anions, in most or all of the cells."}, "doubts": ["Some of these results are doubtful; see the notes after them."], "notes_on_the_results": {"doubts": ["At charge −1 in cell 2, the guest binds to or undoes a flaw of the cell's own (Si with 3 bonds), which may hold some of the charge, and may be rarer in a real film.", "At charge 0 in cell 2, the guest binds to or undoes a flaw of the cell's own (Si with 3 bonds), which may hold some of the charge, and may be rarer in a real film."]}, "run_times": ["the guest's starting places, by geometry alone, 2 runs: 17 s each on 4 vCPUs (Intel Xeon).", "relaxations with a learned potential, and not DFT, 16 runs (125 atoms): 5 to 34 s each on one shared H100.", "relaxations at each charge, in r²SCAN at the searches' cutoff, in our DFT code, 2 runs (125 atoms): 80 to 89 s each on one H200.", "single points in r²SCAN, then r²SCAN+rVV10, then PBEsol, with the search for lower states, in our DFT code, 8 runs (124 to 125 atoms): 68 to 231 s each on 8 vCPUs (AMD EPYC, Intel Xeon).", "single points in HSE06, then DD-PBE0, with the search for lower states, in our DFT code, 8 runs (124 to 125 atoms): 13 to 28 s each on one H200.", "relaxations of the film with the guest taken out, in r²SCAN at the searches' cutoff, in our DFT code, 2 runs (124 atoms): 205 to 322 s each on 4 vCPUs (AMD EPYC).", "single points in r²SCAN, with the search for lower states, in our DFT code (124 atoms): 37 s on 8 vCPUs (AMD EPYC).", "relaxations at each charge, in r²SCAN at the searches' cutoff, in our DFT code, 3 runs (125 atoms): 88 to 190 s each on 4 vCPUs (AMD EPYC 9755).", "the free atom in r²SCAN, in our DFT code (1 atoms): 21 s on 8 vCPUs (AMD EPYC).", "the free atom in r²SCAN+rVV10, in our DFT code (1 atoms): 31 s on 8 vCPUs (AMD EPYC).", "the free atom in PBEsol, in our DFT code (1 atoms): 10 s on 8 vCPUs (AMD EPYC).", "the free atom in HSE06, in our DFT code (1 atoms): 35 s on 8 vCPUs (AMD EPYC).", "the free atom in DD-PBE0, in our DFT code (1 atoms): 32 s on 8 vCPUs (AMD EPYC).", "the guest's own crystal, relaxed in r²SCAN, in our DFT code (1 atoms): 8 s on 8 vCPUs (AMD EPYC).", "the guest's own crystal, relaxed in r²SCAN+rVV10, in our DFT code (1 atoms): 10 s on 8 vCPUs (AMD EPYC).", "the guest's own crystal, relaxed in PBEsol, in our DFT code (1 atoms): 7 s on 8 vCPUs (AMD EPYC)."]}